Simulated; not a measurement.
{"formula": "AgVBr4", "space_group": "C2/c", "property": "Bader charges", "method": {"name": "r²SCAN+U+rVV10 (U = 1 eV on V), with Bader's analysis of the density", "program": "our DFT code", "known_error": "In our tests on over 100 crystals, our DFT code's and VASP's mean charges of an element differed by 0.01 e in the median, and by about 0.3 e at most, in perchlorates, where our DFT code's match a calculation with all the electrons."}, "notes": ["A Bader charge is not an oxidation state: in a salt it's usually smaller, and in an alloy it also counts how the atoms share the space.", "Our own script averages the atoms' charges, and gives any maximum of the density on a bond between two like atoms of a non-metal or metalloid to those atoms.", "The remaining notes are on the crystal's structure and ground state.", "In our tests on five chlorides and bromides, the gap in r²SCAN with a U was up to 1.5 eV too narrow.", "r²SCAN+U+rVV10 can choose the wrong magnetic order, or give one to a crystal that really has none."], "values": {"mean_charges_e": {"Ag": 0.55, "V": 1.61, "Br": -0.54}, "mean_basin_volumes_Å3": {"Ag": 19.6, "V": 10.4, "Br": 32.3}}, "structure": {"cell": {"a": 7.565, "b": 15.877, "c": 6.462, "beta": 124.75}, "sites": [["Ag", "4e", 0, 0.1974, 0.25], ["V", "4e", 0, 0.9385, 0.25], ["Br", "8f", 0.2379, 0.1739, 0.7572], ["Br", "8f", 0.2362, 0.0517, 0.2365]], "relaxed_in": "r²SCAN+U+rVV10 (U = 1 eV on V)", "starting_structure": "a calculated one from the Alexandria database"}, "ground_state": {"method": "r²SCAN+U+rVV10", "program": "our DFT code", "energy_above_hull_meV_per_atom": 40, "magnetic_order": "ferromagnetic"}, "run_times": {"this_property": ["Our DFT code, r²SCAN+U+rVV10 single point with Bader charges (12 atoms, 128 k-points, spin-polarised): 48 s on 16 vCPUs (Intel Xeon)."]}}